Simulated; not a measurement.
{"formula": "CuFeCrTe4", "space_group": "P4_122", "property": "orbital make-up of the electronic states", "method": {"name": "r²SCAN, with Löwdin's projections of the states", "program": "our DFT code", "known_error": "In our tests on 61 crystals, our DFT code and VASP agreed within 0.05 eV on a centre and 1 point on a share nine times in ten, but another choice of orbitals often changes a share by 10 to 60% of itself, and typically moves a centre by 0.1 eV, or by 0.3 for an early metal's d and 0.7 for a metal's p."}, "notes": ["Our DFT code projects the states on free atoms' orbitals, made orthogonal by Löwdin's method, and our own script averages over energy, so counts and shares are approximate.", "A shell's centre is the mean energy of the middle 80% of its filled states, over all its element's atoms, and its marks are the means around their 10% and 90% points. Its count includes its share of the bonds, so a formally empty shell has one too.", "Energies are from the Fermi level, and states are counted down to −12 eV, or −17 for Cr 3d, Te 5s and Te 5p. A shell may have gaps between its marks, so its centre is a mean and needn't be a level. Weight in a distant band can pull a mark far out, and the centre too.", "Densities of states are of both spins, and are converged to about 5%, except beside narrow peaks and in dips. Those at the Fermi level are averaged over about 0.1 eV, so beside a steep edge they take in its tail.", "The rest of the states lies in shells that aren't named, such as most elements' outer s, or in no orbital, as between the atoms. Most metals' empty p shells aren't projected on, so their neighbours' counts and shares take in part of that weight.", "These states are calculated without spin–orbit coupling, which would split Te 5p.", "The remaining notes are on the crystal's structure and ground state.", "r²SCAN can give a metal moments that are too large, or that the real one lacks, and can choose the wrong order."], "caution": "The crystal's structure or ground state is in some doubt; see the notes after the results.", "values": {"filled_shells": {"Cu 3d": {"electrons_per_atom": 9.8, "centre_eV": -2.77, "lower_mark_eV": -3.8, "upper_mark_eV": -1.6}, "Fe 3d": {"electrons_per_atom": 6.6, "centre_eV": -2.99, "lower_mark_eV": -4.5, "upper_mark_eV": -0.7}, "Cr 3d": {"electrons_per_atom": 4.9, "centre_eV": -2.26, "lower_mark_eV": -4.3, "upper_mark_eV": -1.2}, "Te 5s": {"electrons_per_atom": 1.8, "centre_eV": -11.51, "lower_mark_eV": -12.4, "upper_mark_eV": -8.7}, "Te 5p": {"electrons_per_atom": 4.5, "centre_eV": -3.15, "lower_mark_eV": -5.2, "upper_mark_eV": -1.0}}, "states_at_the_fermi_level_per_eV_per_atom": 0.43, "mean_states_per_eV_per_atom_in_ranges_from_the_fermi_level": {"−1.5 to 0 eV": 0.61, "−0.3 to 0 eV": 0.44, "0 to 0.3 eV": 0.45, "0 to 1.5 eV": 0.51}, "shares_at_the_fermi_level_percent": {"Te 5p": 57, "Fe 3d": 21, "Cr 3d": 9, "Cu 3d": 6, "Te 5s": 2, "the rest": 5}, "states_at_the_fermi_level_per_eV_per_atom_of_its_element": {"Cu 3d": 0.17, "Fe 3d": 0.62, "Cr 3d": 0.26, "Te 5s": 0.019, "Te 5p": 0.43}}, "structure": {"cell": {"a": 7.867, "c": 11.126}, "sites": [["Cu", "4c", 0.2454, 0.2454, 0.375], ["Fe", "4a", 0, 0.252, 0], ["Cr", "4b", 0.5, 0.2505, 0], ["Te", "8d", 0.0157, 0.2461, 0.7602], ["Te", "8d", 0.2474, 0.4872, 0.995]], "relaxed_in": "r²SCAN", "starting_structure": "a calculated one from the Open Quantum Materials Database"}, "ground_state": {"method": "r²SCAN", "program": "our DFT code", "energy_above_hull_meV_per_atom": 49, "magnetic_order": "ferrimagnetic", "kind_of_order_is_decided_in_this_method": false}, "notes_on_the_results": {"notes": ["Within 1.5 eV of the Fermi level the density of states, per eV and atom and averaged over about 0.1 eV, is highest (1.26) at the lower end of that range. Within 1.5 eV of the Fermi level it is lowest (0.36) at +1.15 eV.", "The remaining notes are on the crystal's structure and ground state.", "The magnetic order is undecided, since the lowest states are too close to rank with confidence.", "In its magnetic order, a distortion strains the crystal by up to 0.2% and shifts atoms by up to 0.02 Å, which is averaged out in the structure that is given."]}, "run_times": {"this_property": ["Our DFT code, r²SCAN single point with density of states (28 atoms, 100 k-points, 486-point k-mesh for the density of states, spin-polarised): 49 min on 32 vCPUs (Intel Xeon)."]}}